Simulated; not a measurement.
{"formula": "HgCdTe2", "space_group": "P-4m2", "property": "point defect", "of": {"defect": "Cd on Hg's site"}, "method": {"name": "r²SCAN+rVV10 supercell at one k-point, searched from several starting structures in PBEsol, corrected for its size, and set against HSE06's band edges", "program": "VASP 6.6.1, with our DFT code for the band edges and the permittivity, and pydefect 0.10.1 for the correction", "known_error": "This sort of defect wasn't checked systematically, but donors' levels deeper than 0.1 eV were 0.4 eV from measured ones on average, and anion vacancies' 0.6 eV; formation energies were 0.5 eV off for Schottky and Frenkel pairs, nearly all in halides, and a like calculation of neutral oxygen vacancies was 0.8 eV off."}, "notes": ["An electron that might trap itself beside it wasn't sought. Only the nearest neighbours are listed, so longer bonds may be left out.", "The remaining notes are on the crystal's structure and ground state.", "The ground state's two gaps alone don't show whether spin–orbit coupling has inverted the bands.", "With spin–orbit coupling a gap in r²SCAN+rVV10 is usually too narrow, unless the bands are inverted, so it needn't be nearer the real one than the gap without."], "caution": "Some of these results are doubtful; see the notes after them.", "values": {"host_band_gap_eV": 0.72, "stable_charges": [0], "transition_levels": [], "formation_energy_with_fermi_level_at_valence_band_top_eV": {"+2": 0.93, "0": -0.01}, "formation_energy_with_fermi_level_in_mid_gap_eV": -0.01, "growth_for_these_energies": {"favours_the_defect": "most", "chemical_potentials_from_elements_at_0_K_eV": {"Cd": -1.03, "Hg": -0.32}, "in_equilibrium_with": ["the phases into which the crystal would decompose, in its place", "solid CdTe from the Materials Project"]}}, "structure": {"cell": {"a": 4.615, "c": 6.511}, "sites": [["Hg", "1a", 0, 0, 0], ["Cd", "1c", 0.5, 0.5, 0.5], ["Te", "2g", 0, 0.5, 0.2511]], "relaxed_in": "r²SCAN+rVV10", "starting_structure": "an ordered model of a disordered alloy, made by putting other elements into a structure from the Materials Project or the Crystallography Open Database and relaxing it with the learned potential PET-OMat"}, "ground_state": {"method": "r²SCAN+rVV10", "program": "our DFT code", "energy_above_hull_meV_per_atom": 5, "magnetic_order": "none"}, "notes_on_the_results": {"notes": ["Charges from +2 to −2 were calculated, in a supercell of 48 atoms whose images lie 12.2 Å apart. There, at one mean-value k-point, away from Γ, VASP relaxed 14 defect structures with PBEsol, and then, with r²SCAN+rVV10, the best at each charge that the defect held. A relaxation stops, often at its first step in the second functional, once it is predicted to gain under 4 meV more in the first or 8 meV in the second, and that gain is counted. One that runs out of steps may have up to 50 meV left. The size correction (after Kumagai and Oba) uses a static permittivity of 15.3 to 17.5 by axis. Across a direct gap of only 0.34 eV that permittivity may be too large, and so the correction too small.", "Aligned by the mean electrostatic potential, HSE06's valence-band top lies 0.21 eV below r²SCAN+rVV10's, and its conduction-band bottom 0.22 eV above r²SCAN+rVV10's, whose gap is 0.29 eV with the supercell's settings. These values leave out spin–orbit coupling, which narrows the ground state's gap by 0.24 eV. Unless it is said below, a deep level stays put while those edges move, so its depth changes by that edge's shift.", "The defect is neutral at every Fermi level, with no level in the gap. No positive state was found to be stable in the gap (though the crossing (+2/0) lies only 0.47 eV inside the valence band).", "At a charge of 0, it has 4 Te at 2.82 Å, where Hg had 4 Te at 2.83 Å.", "These energies put the crystal 5 meV per atom above its competing phases of other formulas, which is within the functional's error, so it is taken as level with them, which narrows the chemical potentials' range or fixes them.", "Another form of this crystal is 1 meV per atom lower, so this one may be unstable to a distortion that this supercell can't hold.", "The remaining notes are on the crystal's structure and ground state.", "In r²SCAN+rVV10, a gap as narrow as this crystal's is often half the real one, or less."]}, "run_times": {"this_property": ["Our DFT code, r²SCAN single point, 2 runs (4 atoms): 6 s (64 k-points) and 9 s (256 k-points) on 4 vCPUs (AMD EPYC).", "Our DFT code, r²SCAN single point with band energies, 4 runs (4 atoms): from 7 s (150 k-points, bands at 3 k-points) to 12 s (150 k-points, bands at 90 k-points) on 4 vCPUs (AMD EPYC), summing to 34 s.", "Our DFT code, HSE06 single point (4 atoms, 108 k-points): 16 s on 16 vCPUs (AMD EPYC).", "Our DFT code, r²SCAN DFPT Γ-point phonons, permittivity and Born charges with their ground state (4 atoms, 256 k-points, 1,372-point k-mesh for the density and further k-points of its own for the field's response): 25 s on 16 vCPUs (AMD EPYC).", "pydefect, finite-size charge corrections, 13 runs: 2 to 3 s each on 4 vCPUs (AMD EPYC), summing to 27 s.", "Its runs, timed or not, include those on the perfect crystal, and any on an element, but not those behind its hull of competing phases."]}}